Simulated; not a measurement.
{"formula": "BaGa12O19", "space_group": "P6_3mc", "property": "refractive index and optical absorption", "method": {"name": "r²SCAN by independent particles, moved to HSE06's gap, without excitons, local fields, phonons or spin–orbit coupling", "program": "dft", "known_error": "In our tests on 54 crystals with direct gaps over 1.2 eV, it missed the refractive index measured below the gap by 3% on average, while Abbe numbers were about a quarter too high, and absorption near the edge was often only half the measured."}, "notes": ["The remaining notes are on the crystal's structure and ground state.", "The gap in r²SCAN is typically 20 to 30% too narrow, by our tests."], "structure": {"cell": {"a": 5.808, "c": 23.004}, "sites": [["Ba", "2b", "1/3", "2/3", -0.0004], ["Ga", "2a", 0, 0, 0.0109], ["Ga", "2a", 0, 0, 0.2511], ["Ga", "2b", "1/3", "2/3", 0.2782], ["Ga", "2b", "1/3", "2/3", 0.4402], ["Ga", "2b", "1/3", "2/3", 0.5616], ["Ga", "2b", "1/3", "2/3", 0.7237], ["Ga", "6c", 0.1675, 0.8325, 0.8594], ["Ga", "6c", 0.169, 0.831, 0.143], ["O", "2a", 0, 0, 0.1011], ["O", "2a", 0, 0, 0.3977], ["O", "2b", "1/3", "2/3", 0.196], ["O", "2b", "1/3", "2/3", 0.8056], ["O", "6c", 0.1549, 0.8451, 0.6984], ["O", "6c", 0.1557, 0.8443, 0.3021], ["O", "6c", 0.182, 0.818, 0.502], ["O", "6c", 0.4972, 0.5028, 0.1029], ["O", "6c", 0.4977, 0.5023, 0.8991]], "relaxed_in": "r²SCAN", "starting_structure": "a calculated one from the Materials Project"}, "values": {"refractive_index_at_long_wavelengths": 1.9, "electronic_permittivity": 3.62, "refractive_index_at_589_nm": 1.93, "refractive_index_at_589_nm_by_polarisation": {"across c": 1.94, "along c": 1.92}, "birefringence_at_long_wavelengths": 0.015, "birefringence_at_589_nm": 0.014, "abbe_number": 44, "onset_of_direct_absorption_at_1_per_μm_eV": 4.41, "onset_above_band_gap_eV": 0.32, "onset_of_direct_absorption_at_10_per_μm_eV": 5.56, "direct_absorption_at_589_nm_per_μm": 0, "efficiency_of_an_ideal_solar_cell_0.5_μm_thick_by_direct_absorption_percent": 0.0}, "ground_state": {"method": "r²SCAN", "program": "dft", "energy_above_hull_meV_per_atom": 0, "magnetic_order": "none"}, "notes_on_the_results": {"notes": ["Every transition is moved up by 1.11 eV, which makes the least direct gap 4.11 eV, as in HSE06. The band gap in HSE06 is 4.09 eV, and without phonons nothing is absorbed between the two.", "The transition across r²SCAN's least direct gap, at Γ, is forbidden or nearly so: its Kane energy 2|p|²/m is under 0.01 eV. The first transition at that point whose mean Kane energy is 1 eV or more lies 0.26 eV higher.", "Direct absorption that is under 1 per μm, but can still matter in a thick piece, begins at the least direct gap of 4.11 eV.", "The polarisations' onsets lie close together: their spread, from where one reaches 1 per μm to where all do, is 0.07 eV.", "Up to 11 eV, the mean ε₂, smoothed, has a peak of 4.0 at 10.1 eV.", "The onsets share the error of HSE06's gap. In our tests on crystals other than halides to which it gave 4 to 6 eV, HSE06 missed 14 measured band gaps by 0.4 eV on average, nearly always too narrow, and 28 edges of absorption by as much, either way."]}, "run_times": {"this_property": ["HSE06 single point with band energies, 2 runs (64 atoms, 16 k-points): 70 s (bands at 1 k-point) and 97 s (bands at 4 k-points) on 32 vCPUs (AMD EPYC).", "r²SCAN single point with independent-particle optics, 2 runs (64 atoms, 50 k-points): 57 s (1 k-point for the optics, 101 empty bands) and 27 min (169 empty bands) on 16 vCPUs (AMD EPYC).", "Together these used 9.0 vCPU-hours."]}}